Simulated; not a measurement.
{"formula": "Zr2Co5B4", "space_group": "Fmmm", "property": "Bader charges", "method": {"name": "r²SCAN, with Bader's analysis of the density", "program": "our DFT code", "known_error": "In our tests on over 100 crystals, our DFT code's and VASP's mean charges of an element differed by 0.01 e in the median, and by about 0.3 e at most, in perchlorates, where our DFT code's match a calculation with all the electrons."}, "notes": ["Sites are numbered by element in the order of the structure's list, and are given only where an element's atoms differ by 0.05 e or more.", "A Bader charge is not an oxidation state: in a salt it's usually smaller, and in an alloy it also counts how the atoms share the space.", "Our own script averages the atoms' charges, and gives any maximum of the density on a bond between two like atoms of a non-metal or metalloid to those atoms.", "Electrons between the atoms, as in an electride, count as an atom's unless the density has a maximum there.", "The remaining notes are on the crystal's structure and ground state.", "r²SCAN puts the magnetic metals Cr, Fe and Co too low in energy beside many of their compounds, so one that has been made can seem unstable, most of all where that element is among its competing phases."], "values": {"mean_charges_e": {"Zr": 1.74, "Co": -0.32, "B": -0.47}, "charges_of_unlike_sites_e": {"Co1": -0.5, "Co2": -0.11, "Co3": -0.44}, "mean_basin_volumes_Å3": {"Zr": 12.7, "Co": 11.1, "B": 8.4}}, "structure": {"cell": {"a": 4.885, "b": 8.822, "c": 10.626}, "sites": [["Zr", "8i", 0, 0, 0.355], ["Co", "4a", 0, 0, 0], ["Co", "8e", 0.25, 0.25, 0], ["Co", "8f", 0.25, 0.25, 0.25], ["B", "16m", 0, 0.1447, 0.1374]], "relaxed_in": "r²SCAN", "starting_structure": "a calculated one from the Alexandria database"}, "ground_state": {"method": "r²SCAN", "program": "our DFT code", "energy_above_hull_meV_per_atom": 105, "magnetic_order": "none"}, "run_times": {"this_property": ["Our DFT code, r²SCAN single point with Bader charges (11 atoms, 720 k-points): 86 s on 4 vCPUs (Intel Xeon)."]}}